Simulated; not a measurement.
{"formula": "Ba5Sn2Sb", "space_group": "I4/mcm", "property": "orbital make-up of the electronic states", "method": {"name": "r²SCAN, with Löwdin's projections of the states", "program": "our DFT code", "known_error": "In our tests on 61 crystals, our DFT code and VASP agreed within 0.05 eV on a centre and 1 point on a share nine times in ten, but another choice of orbitals often changes a share by 10 to 60% of itself, and typically moves a centre by 0.1 eV, or by 0.3 for an early metal's d and 0.7 for a metal's p."}, "notes": ["Our DFT code projects the states on free atoms' orbitals, made orthogonal by Löwdin's method, and our own script averages over energy, so counts and shares are approximate.", "A shell's centre is the mean energy of the middle 80% of its filled states, over all its element's atoms, and its marks are the means around their 10% and 90% points. Its count includes its share of the bonds, so a formally empty shell has one too.", "Energies are from the valence-band top, and states are counted down to −17 eV. A shell may have gaps between its marks, so its centre is a mean and needn't be a level. Weight in a distant band can pull a mark far out, and the centre too.", "The shares of the highest filled and the lowest empty state are means over any states that are degenerate with them. Those within 0.3 eV can differ, since a flatter band nearby can outweigh that state.", "The rest of the states lies in shells that aren't named, such as most elements' outer s, or in no orbital, as between the atoms. Most metals' empty p shells aren't projected on, so their neighbours' counts and shares take in part of that weight.", "The empty d shell of Ba is projected on for the shares, and not for the counts.", "The d shell of Ba is wide enough to take in part of the neighbours' states, so its weight in the filled states can be too high.", "These states are calculated without spin–orbit coupling, which would split Ba 5p, Sb 5p and Sn 5p.", "The remaining notes are on the crystal's structure and ground state.", "r²SCAN can choose the wrong magnetic order, or give one to a crystal that really has none."], "caution": "The crystal's structure or ground state is in some doubt; see the notes after the results.", "values": {"filled_shells": {"Ba 5p": {"electrons_per_atom": 6.0, "centre_eV": -14.3, "lower_mark_eV": -14.6, "upper_mark_eV": -14.1}, "Sn 5s": {"electrons_per_atom": 1.7, "centre_eV": -6.65, "lower_mark_eV": -7.5, "upper_mark_eV": -5.2}, "Sn 5p": {"electrons_per_atom": 4.0, "centre_eV": -1.25, "lower_mark_eV": -3.6, "upper_mark_eV": -0.5}, "Sb 5s": {"electrons_per_atom": 1.8, "centre_eV": -8.6, "lower_mark_eV": -8.7, "upper_mark_eV": -8.5}, "Sb 5p": {"electrons_per_atom": 4.9, "centre_eV": -1.82, "lower_mark_eV": -2.3, "upper_mark_eV": -1.2}}, "shares_within_0.3_eV_of_the_valence_band_top_percent": {"Ba 5d": 52, "Sn 5p": 24, "Sb 5p": 3, "Sn 5s": 2, "the rest": 19}, "shares_within_0.3_eV_of_the_conduction_band_bottom_percent": {"Ba 5d": 78, "Sn 5p": 9, "Sn 5s": 1, "Sb 5p": 1, "the rest": 11}, "shares_of_the_highest_filled_state_percent": {"Ba 5d": 62, "Sn 5p": 12, "Sb 5p": 6, "Sn 5s": 2, "the rest": 18}, "shares_of_the_lowest_empty_state_percent": {"Ba 5d": 83, "Sn 5p": 5, "Sn 5s": 1, "the rest": 12}}, "structure": {"cell": {"a": 9.14, "c": 16.498}, "sites": [["Ba", "4c", 0, 0, 0], ["Ba", "16l", 0.173, 0.673, 0.1455], ["Sn", "8h", 0.3839, 0.8839, 0], ["Sb", "4a", 0, 0, 0.25]], "relaxed_in": "r²SCAN", "starting_structure": "a calculated one from the Alexandria database"}, "ground_state": {"method": "r²SCAN", "program": "our DFT code", "energy_above_hull_meV_per_atom": 12, "magnetic_order": "antiferromagnetic"}, "notes_on_the_results": {"notes": ["The highest energy at which Ba 5p holds most of the states is −14.05 eV, and the next band begins 5.30 eV above that.", "The remaining notes are on the crystal's structure and ground state.", "Each spin is spread over several atoms or lies between them. The spin density's absolute value adds up to 0.94 μB per formula unit, and the moments within atomic spheres, without their signs, to 0.23. The state that counts as parallel spins has a net moment of 1.00 μB per formula unit.", "The ground state's band edges weren't searched for again with spin–orbit coupling, so its gap with that may be too wide."]}, "run_times": {"this_property": ["Our DFT code, r²SCAN single point with density of states, 2 runs (32 atoms, 48 k-points, 144-point k-mesh for the density of states, spin-polarised): 20 to 29 min each on 16 vCPUs (Intel Xeon).", "Of these, the runs added for the analysis of the shells (methods run: r²SCAN) used 5.3 vCPU-hours.", "A calculation may also rest on runs that weren't added for it."]}}